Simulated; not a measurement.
{"formula": "Ca4Mg[B4O6(OH)6](CO3)2", "space_group": "C2/m", "property": "band gap under pressure", "method": {"name": "r²SCAN+rVV10, from cells of slightly less and more volume with the shape and atoms relaxed, at 0 K", "program": "dft", "known_error": "In our tests of r²SCAN on nine mostly stiff crystals without moments, the gap's dE/d ln V was on average 1.0 eV from the measured one and its dE/dP 7 meV per GPa, though a soft crystal's error per GPa can be many times that."}, "notes": ["The remaining notes are on the crystal's structure and ground state.", "The gap in r²SCAN+rVV10 is typically 20 to 30% too narrow, by our tests."], "caution": "Some of these results are doubtful; see the notes after them.", "structure": {"cell": {"a": 17.286, "b": 8.53, "c": 4.447, "beta": 101.37}, "sites": [["Ca", "8j", 0.1569, 0.2332, 0.1442], ["Mg", "2a", 0, 0, 0], ["H", "4i", 0.2181, 0, 0.6795], ["H", "8j", 0.0073, 0.3968, 0.2105], ["B", "4h", 0, 0.2288, 0.5], ["B", "4i", 0.099, 0, 0.6141], ["C", "4i", 0.3101, 0, 0.2546], ["O", "4i", 0.1025, 0, 0.303], ["O", "4i", 0.1803, 0, 0.8139], ["O", "4i", 0.3532, 0, 0.0503], ["O", "8j", 0.0455, 0.3271, 0.3255], ["O", "8j", 0.0569, 0.138, 0.7189], ["O", "8j", 0.2128, 0.3679, 0.6491]], "relaxed_in": "r²SCAN+rVV10", "starting_structure": "a measured one from the Crystallography Open Database"}, "values": {"gap_slope_with_pressure_meV_per_GPa": 165, "gap_slope_with_log_volume_eV": -10.7, "least_direct_gap_slope_with_log_volume_eV": -9.77, "hydrostatic_bulk_modulus_GPa": 65.0}, "ground_state": {"method": "r²SCAN+rVV10", "program": "dft", "energy_above_hull_meV_per_atom": 32, "band_gap_eV": 5.41, "magnetic_order": "none"}, "notes_on_the_results": {"notes": ["With 2% less and more volume (steps of 0.02 in ln V), and the shape and atoms relaxed, the pressure changes by +1.35 and −1.25 GPa, which is a bulk modulus of 65.0 GPa. Each 1% of volume changes a by 0.54%, b by 0.25% and c by 0.21%, and the angles too.", "The r²SCAN+rVV10 gap changes by +217 meV when squeezed and by −210 meV when stretched, so dE/d ln V is −10.70 eV and dE/dP is 164.5 meV per GPa.", "The least direct gap changes by +199 meV when squeezed and by −192 meV when stretched, so its dE/d ln V is −9.77 eV and its dE/dP is 150.3 meV per GPa.", "A small strain leads to a lower energy, so the structure may be unstable, and these results are for it with its symmetry kept."]}, "run_times": {"this_property": ["r²SCAN+rVV10 relaxation in a fixed cell, 7 runs (35 atoms, 135 k-points): from 25 s (4 steps) to 43 s (7 steps) on 16 vCPUs (AMD EPYC), summing to 4.0 min.", "r²SCAN+rVV10 single point with band energies, 3 runs (35 atoms, 32 k-points): from 11 s to 12 s (both of those: bands at 37 k-points) on 16 vCPUs (AMD EPYC), summing to 35 s.", "Together these used 73 vCPU-minutes."]}}